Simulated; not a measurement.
{"formula": "Bi2MoSbO8", "space_group": "Cmmm", "property": "relaxed structure and formation energy", "method": {"name": "r²SCAN+U (U = 2.7 eV on Mo)", "program": "dft", "known_error": "On oxides and halides with a U in our tests, it missed measured formation enthalpies by 0.03 eV per atom and volumes by 1% on average. Its competing phases and elements may have used any of our builds. Put on one zero, their energies agreed within 0.13 meV per atom in nine of ten, but about one magnetic run in fifty ended in another state."}, "notes": ["A learned potential took the relaxation's first steps, and DFT finished it. No distortion of lower symmetry was looked for, except any that an order of spins or orbitals brings, so the crystal may be unstable against one.", "The values with spin–orbit coupling rest on a further run, with no atom moved and the spins started along c. All the others leave it out. In our tests on four compounds of Pb, formation energies lay 0.12 eV per atom below measured enthalpies on average without the coupling, and 0.03 below with it.", "The hull is built from a list of measured and predicted phases of these elements, in the same method. Most of those were relaxed by a learned potential and then loosely by DFT, which in a few left the potential's cell as it was.", "The energies of the metals with a U, and of O₂, F₂ and Cl₂, each have a shift that is fitted to measured formation enthalpies.", "A label such as O1 counts that element's sites, in the structure's order.", "Our list of phases has no other structure of this formula, so none was compared.", "Its gap is called direct or indirect in the zone of the magnetic cell, which is twice as large as the crystal's primitive cell and folds its bands.", "The gap in r²SCAN+U may be too narrow, but a U on Mo or W can also open a gap in a crystal that is really a metal.", "r²SCAN+U can choose the wrong magnetic order, or give one to a crystal that really has none.", "A U can give moments to a compound with one d electron that really has none, as it does the metal SrVO₃, and VO₂, whose ions really pair."], "caution": "Some of these results are doubtful; see the notes after them.", "structure": {"cell": {"a": 7.128, "b": 7.236, "c": 6.557}, "sites": [["Bi", "4k", 0, 0, 0.2512], ["Mo", "2b", 0.5, 0, 0], ["Sb", "2c", 0.5, 0, 0.5], ["O", "4g", 0.2423, 0, 0], ["O", "4h", 0.2184, 0, 0.5], ["O", "8n", 0, 0.3266, 0.2569]], "relaxed_in": "r²SCAN+U (U = 2.7 eV on Mo)", "before_relaxation": {"source": "a calculated one from the Alexandria database", "space_group": "Cmmm", "cell": {"a": 7.188, "b": 7.334, "c": 6.634}, "sites": [["Bi", "4k", 0, 0, 0.2509], ["Mo", "2b", 0.5, 0, 0], ["Sb", "2c", 0.5, 0, 0.5], ["O", "4g", 0.2373, 0, 0], ["O", "4h", 0.2194, 0, 0.5], ["O", "8n", 0, 0.3264, 0.2546]]}}, "values": {"formation_energy_eV_per_atom": -1.564, "energy_above_hull_meV_per_atom": 143, "band_gap_eV": 1.3, "gap_is_direct": false, "least_direct_gap_eV": 1.56, "density_g_per_cm3": 7.5, "volume_Å3_per_atom": 14.09, "magnetic_order": "antiferromagnetic", "kind_of_order_is_decided_in_this_method": true, "net_moment_μB_per_formula_unit": 0.0, "formation_energy_with_spin_orbit_eV_per_atom": -1.474, "band_gap_with_spin_orbit_eV": 1.17, "dimensions_of_bonding": 3, "is_polar": false, "nearest_neighbours_Å": {"Mo–O": 1.84, "Sb–O": 2.01, "Bi–O": 2.25}, "neighbours": {"Bi": "6 O (2 at 2.25, 2 at 2.36 and 2 at 2.39 Å) [BiO₆ octahedron]", "Mo": "6 O (2 at 1.84 and 4 at 2.10 Å, the nearest two 180° apart) [MoO₆ octahedron, uneven bonds, angles 73 to 107°]", "Sb": "6 O (2 at 2.01 and 4 at 2.03 Å) [SbO₆ octahedron, angles 76 to 104°]", "O1": "1 Mo at 1.84 Å and 2 Bi at 2.39 Å", "O2": "1 Sb at 2.01 Å and 2 Bi at 2.25 Å", "O3": "1 Sb at 2.03 Å, 1 Mo at 2.10 Å (Sb–O–Mo 105°) and 1 Bi at 2.36 Å"}, "shortest_distances_of_other_pairs_Å": {"Bi–Bi": 3.26, "Mo–Sb": 3.28, "Bi–Sb": 3.92, "Bi–Mo": 3.93}, "lowest_mixture_of_other_formulas": [{"formula": "BiSbO4", "space_group": "C2/c", "share_of_atoms": 0.5, "formation_energy_eV_per_atom": -1.614, "structure_is_from": "the Materials Project"}, {"formula": "Bi2MoO6", "space_group": "Pca2_1", "share_of_atoms": 0.375, "formation_energy_eV_per_atom": -1.717, "structure_is_from": "the Materials Project"}, {"formula": "MoO2", "space_group": "P4_2/mnm", "share_of_atoms": 0.125, "formation_energy_eV_per_atom": -2.052, "structure_is_from": "the Materials Project"}], "energy_above_that_mixture_meV_per_atom": 143}, "notes_on_the_results": {"notes": ["Through its 6 O, Bi shares edges with 2 Bi, and corners with 4 Mo and 4 Sb. Through its 6 O, Mo shares edges with 2 Sb, and corners with 8 Bi. Through its 6 O, Sb shares edges with 2 Mo, and corners with 8 Bi.", "The formation energy is relative to rhombohedral Bi, Mo's fitted energy, rhombohedral Sb and O₂'s fitted energy.", "Occupations of the d shells' natural orbitals, out of 1 for each spin, with U = 2.7 eV on Mo: Mo, majority 0.96, 0.42, 0.38, 0.36, 0.35 and minority 0.39, 0.34, 0.32, 0.30, 0.10.", "The electrons with a U may settle in several states, and this is the lowest that a search found in this cell."]}, "run_times": {"relaxation_and_ground_state": ["The learned potential PET-MAD, first guess at the structure, which DFT may not use (12 atoms): 10 s on 4 vCPUs (AMD EPYC).", "r²SCAN+U single point, 11 runs: from 10 s (12 atoms, 96 k-points, light settings) to 23 s (12 atoms, 216 k-points, spin-polarised) on 4 vCPUs (AMD EPYC), summing to 2.6 min.", "r²SCAN+U single point, 6 runs (spin-polarised): from 8 s (24 atoms, 64 k-points, light settings) to 13 s (24 atoms, 128 k-points) on 16 vCPUs, summing to 60 s.", "r²SCAN+U search for the lowest filling of the orbitals, 2 runs (spin-polarised, light settings): 10 s (12 atoms, 3×3×3 k-mesh) and 13 s (24 atoms, 2×2×2 k-mesh) on 4 vCPUs (AMD EPYC).", "r²SCAN+U relaxation (12 atoms, 96 k-points, spin-polarised, 6 steps): 15 s on 16 vCPUs (AMD EPYC).", "r²SCAN+U single point with band energies, 3 runs (24 atoms, spin-polarised): from 10 s (16 k-points, bands at 10 k-points) to 22 s (128 k-points, bands at 45 k-points) on 16 vCPUs (AMD EPYC), summing to 49 s.", "r²SCAN+U+SOC single point with band energies, 2 runs (24 atoms, 16 k-points): 26 s (bands at 10 k-points) and 47 s (with a search for the band edges over many further k-points) on 16 vCPUs (AMD EPYC).", "Together these used 65 vCPU-minutes."]}}